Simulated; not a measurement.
{"formula": "LaHfSbO6", "space_group": "P-31c", "property": "effective masses", "method": {"name": "r²SCAN without spin–orbit coupling or phonons, as the bare bands' conductivity masses, averaged over each edge's carriers at 300 K", "program": "The DFT code and BoltzTraP2 26.3.1", "known_error": "We have no test on bands as narrow as its holes', whose masses depend strongly on the functional, and whose real carriers often hop as small polarons, while in our tests the electrons' masses of 12 semiconductors were 8% off HSE06's."}, "notes": ["A carrier's mass is the harmonic mean over directions.", "The distance to the next band is the least at one k-point, among the states within 0.1 eV of the edge.", "The remaining notes are on the crystal's structure and ground state.", "The gap in r²SCAN is typically 20 to 30% too narrow, by our tests."], "structure": {"cell": {"a": 5.396, "c": 10.295}, "sites": [["La", "2b", 0, 0, 0], ["Hf", "2c", "1/3", "2/3", 0.25], ["Sb", "2d", "2/3", "1/3", 0.25], ["O", "12i", 0.0134, 0.3751, 0.6424]], "relaxed_in": "r²SCAN", "starting_structure": "a calculated one from the Alexandria database"}, "values": {"electron_mass_mₑ": 0.7, "electron_masses_by_direction_mₑ": {"in the ab plane": 0.55, "along c": 1.6}, "electron_density_of_states_mass_mₑ": 0.72, "effective_density_of_conduction_states_at_300_K_per_cm3": 1.5e+19, "conduction_bottom_at": "Γ", "distance_to_the_next_conduction_band_eV": 0.09, "hole_mass_mₑ": 5.3, "hole_masses_by_direction_mₑ": {"in the ab plane": 5.0, "along c": 6.1}, "hole_density_of_states_mass_mₑ": 7.9, "effective_density_of_valence_states_at_300_K_per_cm3": 5.6e+20, "valence_top_at": "M", "distance_to_the_next_valence_band_eV": 0.0}, "ground_state": {"method": "r²SCAN", "program": "dft", "energy_above_hull_meV_per_atom": 36, "magnetic_order": "none"}, "run_times": {"this_property": ["r²SCAN single point with band energies (18 atoms, 48 k-points, bands at 35 k-points): 19 s on 4 vCPUs (AMD EPYC).", "r²SCAN single point with band energies, 4 runs (18 atoms, 48 k-points): from 18 s (bands at 195 k-points) to 28 s (bands at 320 k-points) on 16 vCPUs (AMD EPYC), summing to 84 s.", "BoltzTraP2, band interpolation and Boltzmann transport (18 atoms, 10 bands, 396 irreducible k-points): 6 s on 4 vCPUs (AMD EPYC).", "Together these used 24 vCPU-minutes."]}}